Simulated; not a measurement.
{"formula": "Sb2Te3", "space_group": "R-3m", "property": "the electronic and static permittivities, Born charges and optical vibrations at Γ", "method": {"name": "the dielectric response, starting from the crystal as relaxed in RPBE", "program": "our DFT code", "run_in": "RPBE", "as_run": ["Our DFT code calculated the response to a field and the vibrations at Γ by perturbation theory in RPBE, for the relaxed crystal. The k-mesh may be coarse for the vibrations. It wasn't refined further, since a small error in their forces would change the static permittivity by under 4%."], "by_quantity": ["birefringence: RPBE, of the electrons alone, at long wavelengths; in size", "refractive index: RPBE, of the electrons alone, at long wavelengths"], "in_general": "Perturbation theory gives the electronic permittivity and, except in most magnets, the Born charges. Where it can't take the ground state's functional, another stands in. Harmonic vibrations give the ions' part. Against measurements, r²SCAN's electronic permittivity was typically 5% off (HSE06's 2%), at worst 31% high or 66% low, and the top frequency 3%. Across 120 crystals, r²SCAN's static permittivity was typically 4% off below 20, and 21% above. Our DFT code gives the electrons' response and force constants. A repeat uses VASP. Our own scripts take slopes where runs give only forces or Berry phases, impose symmetry and sum rules, find the modes, and apply Gonze and Lee's formulas.", "caveats": ["In our tests r²SCAN's ε∞ was 7% above measurement in GaAs, but 29% in Cu₂O, whose band edge has d states."]}, "notes": ["Our DFT code calculated the response to a field and the vibrations at Γ by perturbation theory in RPBE, for the relaxed crystal. The k-mesh may be coarse for the vibrations. It wasn't refined further, since a small error in their forces would change the static permittivity by under 4%."], "caution": "Some of these results are doubtful; see the notes after them.", "structure": {"cell": {"a": 4.369, "c": 39.005}, "sites": [["Sb", "6c", 0, 0, 0.385], ["Te", "3a", 0, 0, 0], ["Te", "6c", 0, 0, 0.2381]], "relaxed_in": "RPBE", "starting_structure": "a measured one from the Crystallography Open Database"}, "values": {"electronic_permittivity": 19.47, "static_permittivity": 87.0, "refractive_index": 4.412, "birefringence": 3.128, "lowest_optical_vibration_at_Γ_in_cm⁻¹": 42, "highest_vibration_at_Γ_without_the_longitudinal_shift_in_cm⁻¹": 163, "highest_vibration_at_Γ_with_the_longitudinal_shift_in_cm⁻¹": 163}, "notes_on_the_results": {"notes": ["Electronic permittivity ε∞, with the ions held: 27.05 in the plane of a and b and 4.30 along c, with a mean of 19.47. Well below the gap and above the vibrations, the mean gives a refractive index of 4.412, and the birefringence is 3.128, with the lower index for a field along c. In RPBE, whose gaps are usually too narrow, the least direct gap is only 0.88 eV, so the index and the figures that follow from it may be too large. In our tests r²SCAN's ε∞ was 7% above measurement in GaAs, but 29% in Cu₂O, whose band edge has d states.", "Born charges in e, as means over directions: Sb +5.48 (principal values +0.71, +7.86 and +7.86), Te1 −4.03 (principal values −5.59, −5.59 and −0.91), Te2 −3.46 (principal values −5.07, −5.07 and −0.26).", "Static permittivity, with the ions free and the cell held: 128 in the plane of a and b and 4.49 along c, with a mean of 87.0. Of the 67.6 that the ions add to the mean, 66.9 comes from the vibration at 61 cm⁻¹ (kinetic energy 59% Sb and 41% Te). The polar vibrations' mean frequency, weighted by what each adds and taken over inverse squares, is 61 cm⁻¹.", "Optical vibrations at Γ, without the longitudinal shift, in cm⁻¹: 42 (×2), 59, 61* (×2), 96* (×2), 106 (×2), 107*, 154*, 163. Those marked * are infrared-active. The lowest one's kinetic energy is 55% Sb and 45% Te, and the highest one's 63% Sb and 37% Te. With the field that a long polar wave brings, the polar vibrations reach 156 cm⁻¹ at most, so the highest frequency is still the 163 of one that isn't polar."], "on_the_method": {"caveats": ["In RPBE, whose gaps are usually too narrow, the least direct gap is only 0.88 eV, so the index and the figures that follow from it may be too large.", "Its layers, chains or molecules are all but unbound in this functional, so its volume probably depends on where the relaxation stopped."]}}, "run_times": {"this_calculation": ["Our DFT code, RPBE DFPT Γ-point phonons, permittivity and Born charges with their ground state (5 atoms, 98 k-points, 160-point k-mesh for the field's response in a reduced basis): 6.8 min on 4 vCPUs (Intel Xeon).", "Our DFT code, RPBE DFPT Γ-point phonons, permittivity and Born charges with their ground state (5 atoms, 432 k-points, 1,944-point k-mesh for the field's response in a reduced basis): 11 min on 16 vCPUs (Intel Xeon).", "Together these used 3.3 vCPU-hours."]}}